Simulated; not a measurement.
{"material": "amorphous Nb₆₂Ti₂₀Si₇Te₁₁ oxide", "nominal_atomic_percent": {"Nb": 18.73, "O": 69.79, "Si": 2.11, "Te": 3.32, "Ti": 6.04}, "how_its_cells_were_made": "The learned potential PET-MAD-S 1.6 cooled 6 melts of about 99 atoms (starting temperature 2900 to 3800 K) at 65 to 83 K/ps, with its pressure corrected to DFT's, to 45% of their starting temperature, and then to 300 K in a few ps. VASP, in r²SCAN+rVV10 without spin, then relaxed each glass's atoms and volume at 0 K. Springs kept the hot anions from pairing. So fast a quench leaves more disorder than a real glass has, and the composition may really crystallise or unmix.", "cell": "Number 1 of 6. One cell's values scatter about the glass's.", "atoms_in_the_cell": {"Nb": 18, "O": 67, "Si": 2, "Te": 3, "Ti": 6}, "structure": {"method": "A learned potential's quench, last relaxed in r²SCAN+rVV10 by our DFT code.", "cubic_cell_side_angstrom": 10.802, "positions_angstrom": {"Nb": [[4.95, 8.8, 1.92], [2.18, 4.71, 6.57], [8.48, 1.7, 6.75], [10.02, 9.54, 7.58], [10.48, 10.25, 10.62], [2.2, 10.61, 7.85], [1.1, 7.04, 2.96], [5.12, 5.34, 8.72], [8.22, 2.84, 3.74], [5.02, 2.58, 2.29], [8.57, 1.63, 0.79], [3.94, 0.71, 5.35], [5.73, 4.06, 5.52], [0.64, 1.76, 5.17], [6.61, 10.67, 3.67], [1.92, 10.73, 2.81], [8.43, 4.6, 9.06], [2.88, 1.54, 10.52]], "O": [[1.47, 6.64, 9.45], [0.8, 8.73, 0.13], [6.09, 5.66, 6.85], [7.39, 3.37, 6.02], [1.77, 6.66, 1.25], [9.18, 5.52, 7.64], [7.33, 5.95, 9.92], [8.19, 9.73, 3.41], [4.46, 2.1, 9.69], [8.05, 3.17, 10.48], [8.43, 4.85, 3.67], [7.8, 1.16, 4.82], [0.34, 5.48, 3.6], [6.22, 7.94, 0.56], [3.63, 4.58, 8.02], [5.37, 9.67, 9.07], [1.72, 1.78, 8.8], [1.17, 6.22, 6.62], [9.18, 9.56, 9.58], [3.93, 4.07, 2.76], [4.16, 0.19, 7.23], [10.16, 4.75, 9.84], [6.64, 1.41, 7.93], [3.68, 1.48, 1.49], [9.35, 10.72, 1.28], [4.71, 6.73, 2.14], [10.25, 7.78, 8.02], [5.94, 10.34, 1.77], [0.08, 0.34, 3.92], [7.12, 0.87, 10.6], [4.87, 7.19, 8.5], [7.22, 1.53, 2.45], [3.47, 8.1, 10.53], [10.16, 1.56, 10.35], [3.07, 10.13, 4.56], [9.34, 2.73, 2.24], [10.32, 0.97, 6.59], [3.7, 5.08, 5.45], [3.01, 8.85, 8.05], [6.29, 3.36, 3.74], [5.72, 5.66, 4.28], [2.2, 1.57, 3.85], [9.85, 7.48, 3.52], [1.31, 0.47, 1.16], [9.67, 9.14, 5.65], [9.7, 2.75, 5.05], [1.34, 3.55, 5.4], [4.84, 5.44, 10.61], [0.82, 9.02, 3.05], [6.44, 3.9, 8.66], [5.63, 8.85, 3.67], [9.04, 2.86, 8.08], [4.99, 1.1, 3.69], [4.57, 2.67, 5.79], [1.68, 3.12, 0.07], [5.8, 10.56, 5.57], [5.78, 3.1, 0.76], [1.04, 9.65, 6.75], [7.77, 7.13, 5.09], [1.01, 4.2, 8.1], [6.8, 8.59, 7.12], [0.45, 10.51, 8.83], [2.66, 6.98, 3.9], [2.86, 10.64, 9.82], [8.27, 10.63, 7.34], [2.14, 1.17, 6.33], [3.22, 9.51, 2.03]], "Si": [[4.19, 8.55, 9.1], [1.9, 7.56, 10.69]], "Te": [[9.42, 6.01, 4.74], [6.3, 6.09, 0.86], [6.09, 7.41, 5.85]], "Ti": [[0.16, 6.02, 8.31], [0.53, 2.98, 9.55], [9.89, 9.44, 3.97], [6.32, 2.21, 9.68], [6.14, 10.38, 7.53], [4.04, 5.7, 3.57]]}}, "density": {"method": "The volume that VASP's r²SCAN+rVV10 gave after the learned potential's quench.", "known_error": "It was 4% from the measured density (root mean square) in 45 oxide glasses and dense films.", "g_per_cm3": 4.57}, "thermal_conductivity": {"method": "Calculated by the harmonic theory of Allen and Feldman, in r²SCAN+rVV10 without spin, by our plane-wave PAW DFT code. That relaxed the cell's atoms again at its volume, to 0.003 eV/Å, and found its force constants by perturbation theory, at 500 eV and Γ. They were interpolated to 4×4×4 wavevectors, with the long-ranged forces of the Born charges. A mode's diffusivity sums its couplings to the others by the heat flux, and we gave that sum's delta function a Gaussian's standard deviation of 1.2 meV, which is four spacings of the lower half of the modes. The modes have Bose–Einstein statistics, and the structure is frozen at every temperature. Anharmonicity, the long free paths of sound waves, any electrons' heat and a film's interfaces are left out.", "known_error": "It usually reads low, and it failed its check on films. For about 55 bulk oxide glasses at room temperature, it gave a median 0.8 of the measured value, and 0.65 to 1.1 for eight in ten. About a quarter of those were measured as diffusivities, which we multiplied by our own heat capacities. For 19 oxide and nitride films the median was 0.8 too, but that range was 0.5 to 1.6, and it predicted the changes between one laboratory's films no better than assuming none. In–Zn and In–Ga–Zn oxides read 0.45 to 0.75, and no oxide of Hf or Zr could be checked. Other temperatures are nearly unchecked, and the cold values can be much lower still, as Si₃N₄'s was at 100 K.", "at_300_k_w_per_m_k": 0.852, "along_x_y_and_z_at_300_k_w_per_m_k": [0.888, 0.841, 0.827], "by_temperature_w_per_m_k": {"100 K": 0.407, "150 K": 0.577, "200 K": 0.699, "250 K": 0.788, "300 K": 0.852, "400 K": 0.934, "500 K": 0.982, "600 K": 1.01}}, "dielectric_response": {"method": "Perturbation theory in r²SCAN+rVV10 by our DFT code, on a shifted 2×2×2 mesh, with the ions' part from the harmonic modes at Γ. One soft mode can dominate that part in a cell.", "known_error": "These weren't themselves checked against measurements. In 356 oxide cells both constants were a median 2% above those of a method in VASP, whose static constant erred by about 25% against measured oxides. That one was 1.6 to 1.8 times too high for five of nine films with much La or Zr, and only 0.4 to 0.6 of the four highest measured constants, those of Nb₂O₅, SrTa₂O₆, LaLuO₃ and a bismuth borate.", "electronic_dielectric_constant": 4.84, "static_dielectric_constant": 23.4, "mean_born_charges_e": {"Nb": 6.14, "O": -2.46, "Si": 4.34, "Te": 4.63, "Ti": 5.28}}, "run_times": ["r²SCAN+rVV10 relaxation, perturbation theory with a field and Allen–Feldman sums in our DFT code (96 atoms): 489 s on 16 vCPUs (AMD EPYC)."]}